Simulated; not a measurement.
{"formula": "KZn4P3", "space_group": "R-3m", "property": "band gap under pressure", "method": {"name": "r²SCAN, from cells of slightly less and more volume with the shape and atoms relaxed, at 0 K", "program": "dft", "known_error": "In our tests of r²SCAN on nine mostly stiff crystals without moments, the gap's dE/d ln V was on average 1.0 eV from the measured one and its dE/dP 7 meV per GPa, though a soft crystal's error per GPa can be many times that."}, "caution": "Some of these results are doubtful; see the notes after them.", "structure": {"cell": {"a": 4.015, "c": 34.23}, "sites": [["K", "3a", 0, 0, 0], ["Zn", "6c", 0, 0, 0.1964], ["Zn", "6c", 0, 0, 0.4134], ["P", "3b", 0, 0, 0.5], ["P", "6c", 0, 0, 0.265]], "relaxed_in": "r²SCAN", "starting_structure": "a measured one from the Crystallography Open Database"}, "values": {"gap_slope_with_pressure_meV_per_GPa": -30.8, "gap_slope_with_log_volume_eV": 1.67, "least_direct_gap_slope_with_log_volume_eV": -0.57, "hydrostatic_bulk_modulus_GPa": 54.2}, "ground_state": {"method": "r²SCAN", "program": "dft", "energy_above_hull_meV_per_atom": 0, "band_gap_eV": 0.73, "magnetic_order": "none"}, "notes_on_the_results": {"notes": ["With 2% less and more volume (steps of 0.02 in ln V), and the shape and atoms relaxed, the pressure changes by +1.13 and −1.03 GPa, which is a bulk modulus of 54.2 GPa. Each 1% of volume changes a by 0.24% and c by 0.52%.", "The r²SCAN gap changes by −34 meV when squeezed and by +32 meV when stretched, so dE/d ln V is 1.67 eV and dE/dP is −30.8 meV per GPa.", "The least direct gap changes by +10 meV when squeezed and by −13 meV when stretched, so its dE/d ln V is −0.57 eV and its dE/dP is 10.5 meV per GPa.", "A slope of under 1 eV in the volume is within the method's error, so even its sign is unsure.", "The remaining notes are on the crystal's structure and ground state.", "Learned potentials relaxed some other structures of this formula and put them higher, and DFT didn't calculate them, so one may still be lower.", "At its size, the gap in r²SCAN is typically 20 to 40% too narrow, by our tests, and can be under half the real one."]}, "run_times": {"this_property": ["r²SCAN relaxation in a fixed cell, 5 runs (8 atoms, 338 k-points): from 7 s (2 steps) to 9 s (4 steps) on 16 vCPUs (AMD EPYC), summing to 39 s.", "r²SCAN single point with band energies, 3 runs (8 atoms, 169 k-points): from 7 s (bands at 21 k-points) to 10 s (bands at 23 k-points) on 4 vCPUs (AMD EPYC), summing to 24 s.", "Together these used 12 vCPU-minutes."]}}